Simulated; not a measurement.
{"formula": "NaLiMoO4", "space_group": "Cmcm", "property": "Bader charges", "method": {"name": "r²SCAN, with Bader's analysis of the density", "program": "our DFT code", "known_error": "In our tests on over 100 crystals, our DFT code's and VASP's mean charges of an element differed by 0.01 e in the median, and by about 0.3 e at most, in perchlorates, where our DFT code's match a calculation with all the electrons."}, "notes": ["A Bader charge is not an oxidation state: in a salt it's usually smaller, and in an alloy it also counts how the atoms share the space.", "Our own script averages the atoms' charges, and gives any maximum of the density on a bond between two like atoms of a non-metal or metalloid to those atoms.", "The remaining notes are on the crystal's structure and ground state.", "In a wide-gap oxide of Ti, V, Nb, Ta, Mo or W, the gap in r²SCAN is typically 0 to 15% below the measured edge of absorption, by our tests."], "structure": {"cell": {"a": 6.26, "b": 9.247, "c": 6.461}, "sites": [["Na", "4a", 0, 0, 0], ["Li", "4c", 0, 0.3391, 0.25], ["Mo", "4c", 0, 0.6362, 0.25], ["O", "8f", 0, 0.2567, 0.5234], ["O", "8g", 0.2197, 0.5153, 0.25]], "relaxed_in": "r²SCAN", "starting_structure": "a calculated one from the Alexandria database"}, "values": {"mean_charges_e": {"Na": 0.89, "Li": 0.91, "Mo": 2.69, "O": -1.12}, "mean_basin_volumes_Å3": {"Na": 8.2, "Li": 3.4, "Mo": 11.1, "O": 17.7}}, "ground_state": {"method": "r²SCAN", "program": "our DFT code", "energy_above_hull_meV_per_atom": 33, "magnetic_order": "none"}, "run_times": {"this_property": ["Our DFT code, r²SCAN single point with Bader charges (14 atoms, 192 k-points): 20 s on 4 vCPUs (Intel Xeon)."]}}